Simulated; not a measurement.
{"material": "amorphous SiO₂/largely crystalline HfO₂ with an oxide layer of 75% Zr and 25% Nd", "family": "dipole layers between amorphous silica and largely crystalline hafnia", "design": {"dopant": "Zr", "codopant": "Nd", "share": 25}, "added_cations_1e14_per_cm2": {"Nd": 1.81, "Zr": 5.44}, "method": "Learned potentials made this structure. NEP89 quenched the two films, and PET-MAD relaxed them, and then, with every mass set to 25 u, melted the middle of the stack at 5000 K, held it at 3200 K for 4.5 ps, cooled it to 1400 K in 9 ps and then to 100 K, and relaxed it. r²SCAN in our DFT code at 500 eV (PAW, Γ point, dipole correction) then relaxed it for up to 12 steps, towards 0.12 eV/Å. Atoms tagged 0 stayed where the potentials put them, and those tagged 2 moved as one body. The undoped stacks' and crystalline oxides' values were calculated beforehand in our DFT code, with the same PAW files. A threshold shift is the vacuum step of a blank, which is the same stack with a layer of HfO₂, less this stack's. The learned potential is poor for open 4f shells, so it melted La in place of Nd, and only the DFT relaxation tells the two apart. There Nd is trivalent, with its 4f electrons held in the core, so their levels are left out of the gap.", "check_against_measurements": "This method missed its check: for six elements, differences between mean shifts were 0.32 V off, where 0.25 was allowed and predicting no change gives 0.44. That supports a large change's direction, and not its size. The other quantities are unchecked. No measured shift was compared for Nd. No measured shift was compared for Zr.", "limits": "There is no silicon channel, gate metal or fixed charge, and the layer was put at the interface by hand. The potentials have no explicit long-range electrostatics. PET-MAD's energies favour large dipoles more than r²SCAN's do, so it probably exaggerates differences between layers. The slab's free faces can set its gap. The melt's height is fixed by an assumed volume for each oxide, which the added thickness mostly repeats.", "note": "This is one small glass. Its step scatters from glass to glass by 0.6 to 1.2 V, depending on the layer, so only the mean of many is a prediction. A state's shares are as our DFT code divides it among the atoms, and another division would give other shares.", "caution": "Some of these results are doubtful; see the notes after them.", "zero_of_the_shifts": "The blank only adds HfO₂ to HfO₂, which should shift nothing, yet its vacuum step lies 0.26 ± 0.05 V from that of the stack with no layer, for an unknown cause. So the zero of these shifts is unsure by about that much, and those from the blank were mostly more negative than the measured ones. This layer's mean shift is negative from the blank and positive from the stack with no layer, so the calculation doesn't show which way it moves a threshold.", "threshold_shift_of_all_cells_V": {"mean": -0.208, "standard_error": 0.073, "cells": 128, "mean_from_the_stack_with_no_layer": 0.056}, "r2SCAN": {"vacuum_step_hafnia_less_silica_eV": -0.749, "slab_gap_eV": 4.303, "highest_filled_state_shares": {"Si": 0.0, "O": 0.95, "Hf": 0.04, "Nd": 0.0, "Zr": 0.01}, "lowest_empty_state_shares": {"Si": 0.0, "O": 0.4, "Hf": 0.44, "Nd": 0.01, "Zr": 0.15}, "threshold_shift_V": -0.213, "largest_force_left_eV_per_angstrom": 0.078, "dopants": {"Nd": {"effective_coordination_number": 5.44, "oxygen_bond_angstrom": 2.421, "share_of_its_oxygens_on_Si": 0.55, "share_of_its_oxygens_on_Hf": 0.27}, "Zr": {"effective_coordination_number": 5.17, "oxygen_bond_angstrom": 2.081, "share_of_its_oxygens_on_Si": 0.29, "share_of_its_oxygens_on_Hf": 0.58}}, "Si_O_Si_bridges": 43, "oxygens_on_one_Si": 10, "O_O_bonds": 0}, "structure_from_the_learned_potentials": {"cell_angstrom": [10.5, 10.5, 29.0], "elements": "Si O Si O O Si Si O Si O O O O Si O Si O O O O Si O Si O O Si Si Si O O O O Si O O Si O O O Si O O O Si O Si O O O O O O O Si Si O O O O O O O Si Si Si O Si O O Si O O Hf Hf Hf Hf Hf O O O Hf Hf O Hf Hf O O O O O O Hf O O O O O O Hf Hf O Hf O O O O O O Hf O O O Hf O Hf O Hf Hf O O O O O Hf O Hf O O O O O Hf Hf O Hf Hf O O O O O O O O Nd O O O O O O Zr Zr O O Zr O Zr O O O Zr O O Nd O Zr", "tags": "11110010100100000000010111100001010100101010001010110011000111111111001122212222211122112112121211111212111212122212112122121212122112212111212211111111111111111111111", "positions_angstrom": [[7.837, 5.122, 8.758], [4.983, 1.437, 12.285], [1.023, 1.596, 11.073], [9.827, 6.52, 14.691], [0.617, 8.298, 5.609], [5.634, 7.336, 8.29], [4.161, 4.37, 12.746], [6.863, 6.361, 8.739], [2.872, 6.23, 16.716], [8.092, 10.269, 7.685], [0.619, 5.64, 5.745], [4.824, 7.939, 9.523], [3.835, 1.949, 5.119], [0.667, 4.243, 6.575], [4.625, 6.351, 7.464], [8.202, 0.136, 6.091], [4.425, 3.103, 7.36], [7.179, 9.641, 5.279], [0.771, 4.534, 8.173], [8.822, 2.155, 8.32], [4.677, 1.736, 8.199], [7.513, 4.445, 10.209], [8.435, 2.931, 6.953], [2.228, 8.82, 9.709], [5.599, 4.066, 12.058], [1.379, 4.632, 11.399], [3.962, 1.189, 11.108], [1.352, 7.004, 6.205], [7.817, 1.752, 5.968], [5.42, 7.312, 5.117], [9.778, 3.491, 6.253], [10.194, 9.295, 10.109], [3.579, 0.453, 5.762], [8.129, 4.819, 12.718], [2.006, 3.444, 6.142], [3.679, 8.657, 10.381], [9.753, 10.49, 5.61], [1.272, 7.04, 7.838], [0.727, 5.094, 12.806], [5.799, 8.831, 5.684], [4.181, 10.1, 10.806], [2.869, 7.014, 5.656], [2.459, 1.366, 11.818], [7.788, 0.97, 8.734], [6.238, 1.427, 8.523], [0.658, 9.84, 6.107], [9.305, 5.879, 8.759], [2.009, 0.063, 5.552], [5.72, 8.334, 13.37], [0.725, 9.852, 7.716], [8.103, 0.435, 10.235], [10.246, 0.851, 11.764], [3.978, 0.544, 7.34], [3.627, 3.347, 5.964], [5.053, 7.127, 12.514], [1.248, 0.866, 9.641], [5.976, 8.555, 7.277], [4.214, 4.76, 5.366], [7.401, 4.099, 7.476], [0.293, 2.823, 18.884], [2.056, 7.571, 16.268], [4.006, 1.94, 9.672], [6.918, 4.921, 11.656], [0.447, 5.951, 8.816], [9.25, 10.174, 11.137], [3.705, 7.745, 11.758], [0.992, 9.804, 9.279], [4.296, 5.934, 13.35], [4.566, 9.791, 5.201], [4.319, 6.324, 5.861], [0.756, 3.194, 10.959], [1.033, 5.849, 10.33], [6.863, 4.447, 22.351], [9.451, 2.694, 23.449], [4.2, 9.696, 23.442], [2.45, 2.678, 19.393], [9.453, 9.694, 23.447], [8.304, 0.948, 23.875], [5.454, 6.195, 21.866], [2.733, 6.196, 22.062], [1.617, 4.447, 22.353], [7.869, 6.096, 19.69], [1.748, 4.497, 20.286], [9.038, 2.371, 19.862], [9.45, 6.193, 23.449], [5.494, 4.45, 23.826], [9.694, 6.819, 18.867], [9.261, 4.522, 20.068], [0.244, 7.949, 23.815], [3.039, 0.938, 15.78], [6.771, 4.443, 20.256], [1.617, 7.947, 22.346], [2.314, 3.048, 17.433], [8.303, 4.447, 23.877], [0.535, 3.167, 14.979], [0.244, 4.442, 23.823], [5.248, 9.598, 18.98], [2.003, 0.862, 20.244], [3.697, 6.095, 19.924], [3.378, 9.82, 19.84], [4.188, 1.465, 19.062], [6.866, 7.942, 22.347], [10.259, 4.975, 17.095], [2.73, 2.699, 22.066], [7.008, 1.292, 20.244], [5.686, 3.355, 17.622], [4.445, 6.401, 16.45], [0.206, 2.689, 21.867], [5.671, 2.893, 19.509], [7.984, 6.193, 22.055], [7.318, 7.975, 20.283], [5.451, 2.705, 21.866], [6.867, 0.947, 22.348], [2.73, 9.698, 22.054], [7.248, 9.846, 19.395], [5.493, 0.948, 23.814], [8.917, 10.272, 16.886], [4.78, 0.346, 17.2], [8.304, 7.94, 23.875], [4.05, 4.022, 19.824], [7.979, 2.699, 22.061], [3.054, 7.951, 23.872], [9.05, 0.352, 18.984], [4.201, 2.698, 23.452], [2.752, 7.948, 20.238], [1.614, 0.947, 22.348], [7.745, 8.718, 17.73], [3.053, 0.945, 23.873], [8.351, 3.917, 15.52], [0.202, 9.698, 21.862], [5.494, 7.947, 23.818], [5.932, 7.485, 17.144], [6.987, 2.509, 16.416], [3.053, 4.45, 23.883], [4.202, 6.197, 23.451], [0.328, 5.171, 19.011], [5.453, 9.693, 21.859], [10.165, 8.692, 16.466], [8.315, 2.889, 18.131], [5.201, 6.777, 18.97], [0.209, 6.192, 21.868], [2.366, 5.159, 15.589], [0.244, 0.942, 23.821], [7.976, 9.694, 22.065], [1.736, 7.08, 14.013], [2.162, 9.308, 14.336], [6.791, 0.682, 17.603], [7.941, 9.796, 15.046], [3.73, 3.384, 13.918], [6.31, 6.476, 11.691], [8.73, 1.538, 15.94], [9.549, 4.625, 14.114], [7.748, 8.361, 13.93], [8.658, 9.201, 12.264], [0.36, 0.721, 16.802], [1.658, 9.726, 16.277], [2.869, 9.837, 17.919], [2.502, 3.031, 15.477], [2.995, 4.499, 11.595], [5.092, 9.162, 16.223], [7.45, 6.061, 17.766], [9.123, 6.85, 16.766], [5.553, 1.438, 15.518], [7.383, 7.164, 15.553], [4.434, 0.029, 13.974], [2.439, 5.91, 18.267], [10.081, 2.778, 16.814]]}, "structure_after_r2SCAN": {"cell_angstrom": [10.5, 10.5, 29.0], "elements": "Si O Si O O Si Si O Si O O O O Si O Si O O O O Si O Si O O Si Si Si O O O O Si O O Si O O O Si O O O Si O Si O O O O O O O Si Si O O O O O O O Si Si Si O Si O O Si O O Hf Hf Hf Hf Hf O O O Hf Hf O Hf Hf O O O O O O Hf O O O O O O Hf Hf O Hf O O O O O O Hf O O O Hf O Hf O Hf Hf O O O O O Hf O Hf O O O O O Hf Hf O Hf Hf O O O O O O O O Nd O O O O O O Zr Zr O O Zr O Zr O O O Zr O O Nd O Zr", "tags": "11110010100100000000010111100001010100101010001010110011000111111111001122212222211122112112121211111212111212122212112122121212122112212111212211111111111111111111111", "positions_angstrom": [[7.842, 5.13, 8.756], [5.059, 1.531, 12.248], [1.12, 1.732, 11.038], [9.957, 6.878, 14.648], [0.617, 8.298, 5.609], [5.634, 7.336, 8.29], [4.204, 4.639, 12.716], [6.863, 6.361, 8.739], [2.896, 6.653, 16.672], [8.092, 10.269, 7.685], [0.619, 5.64, 5.745], [4.81, 7.932, 9.51], [3.835, 1.949, 5.119], [0.667, 4.243, 6.575], [4.625, 6.351, 7.464], [8.202, 0.136, 6.091], [4.425, 3.103, 7.36], [7.179, 9.641, 5.279], [0.771, 4.534, 8.173], [8.822, 2.155, 8.32], [4.677, 1.736, 8.199], [7.516, 4.532, 10.238], [8.435, 2.931, 6.953], [2.284, 8.987, 9.691], [5.678, 4.28, 12.145], [1.483, 4.827, 11.411], [4.059, 1.256, 11.068], [1.352, 7.004, 6.205], [7.817, 1.752, 5.968], [5.42, 7.312, 5.117], [9.778, 3.491, 6.253], [10.272, 9.44, 10.142], [3.579, 0.453, 5.762], [8.217, 5.146, 12.656], [2.006, 3.444, 6.142], [3.742, 8.794, 10.331], [9.753, 10.49, 5.61], [1.272, 7.04, 7.838], [0.878, 5.364, 12.81], [5.799, 8.831, 5.684], [4.368, 10.222, 10.604], [2.869, 7.014, 5.656], [2.538, 1.354, 11.759], [7.788, 0.97, 8.734], [6.238, 1.427, 8.523], [0.658, 9.84, 6.107], [9.302, 5.892, 8.711], [2.009, 0.063, 5.552], [5.691, 8.635, 13.33], [0.725, 9.852, 7.716], [8.123, 0.489, 10.241], [10.309, 1.038, 11.719], [3.978, 0.544, 7.34], [3.627, 3.347, 5.964], [5.076, 7.38, 12.501], [1.259, 1.03, 9.57], [5.976, 8.555, 7.277], [4.214, 4.76, 5.366], [7.401, 4.099, 7.476], [0.275, 3.272, 18.882], [1.989, 7.941, 16.247], [4.023, 2.05, 9.654], [6.96, 5.147, 11.656], [0.44, 5.962, 8.796], [9.33, 10.337, 11.14], [3.71, 7.975, 11.759], [1.035, 9.945, 9.268], [4.333, 6.189, 13.352], [4.566, 9.791, 5.201], [4.319, 6.324, 5.861], [0.927, 3.34, 11.031], [1.027, 5.943, 10.296], [6.843, 4.96, 22.304], [9.43, 3.206, 23.402], [4.18, 10.209, 23.395], [2.437, 3.163, 19.358], [9.432, 10.206, 23.4], [8.283, 1.46, 23.828], [5.434, 6.707, 21.819], [2.712, 6.708, 22.014], [1.596, 4.96, 22.306], [7.912, 6.611, 19.661], [1.741, 4.992, 20.244], [8.992, 2.892, 19.826], [9.429, 6.705, 23.401], [5.474, 4.962, 23.778], [9.731, 7.315, 18.786], [9.276, 5.029, 20.023], [0.223, 8.461, 23.768], [2.999, 1.32, 15.735], [6.781, 4.949, 20.198], [1.596, 8.46, 22.298], [2.24, 3.467, 17.387], [8.282, 4.96, 23.83], [0.516, 3.543, 14.965], [0.223, 4.955, 23.776], [5.209, 10.114, 18.956], [2.006, 1.36, 20.203], [3.702, 6.586, 19.894], [3.342, 10.294, 19.791], [4.165, 1.989, 18.975], [6.845, 8.454, 22.3], [10.279, 5.4, 17.062], [2.709, 3.211, 22.018], [6.996, 1.812, 20.203], [5.687, 3.93, 17.558], [4.45, 6.914, 16.369], [0.185, 3.202, 21.82], [5.665, 3.417, 19.424], [7.964, 6.705, 22.008], [7.31, 8.481, 20.232], [5.43, 3.217, 21.819], [6.846, 1.459, 22.3], [2.709, 10.21, 22.007], [7.219, 10.366, 19.344], [5.472, 1.461, 23.767], [8.891, 10.721, 16.807], [4.736, 0.84, 17.177], [8.283, 8.452, 23.828], [4.045, 4.52, 19.783], [7.959, 3.211, 22.013], [3.033, 8.463, 23.825], [9.008, 0.854, 18.895], [4.18, 3.211, 23.404], [2.719, 8.43, 20.194], [1.594, 1.459, 22.3], [7.676, 9.25, 17.683], [3.033, 1.458, 23.826], [8.347, 4.395, 15.473], [0.182, 10.21, 21.814], [5.474, 8.46, 23.771], [5.946, 7.964, 17.113], [6.947, 3.0, 16.362], [3.032, 4.962, 23.835], [4.181, 6.71, 23.404], [0.34, 5.657, 18.965], [5.432, 10.205, 21.812], [10.11, 9.123, 16.347], [8.3, 3.4, 18.094], [5.162, 7.302, 18.903], [0.189, 6.704, 21.821], [2.429, 5.551, 15.551], [0.223, 1.454, 23.774], [7.956, 10.206, 22.018], [1.77, 7.367, 14.013], [2.245, 9.639, 14.307], [6.717, 1.232, 17.59], [7.832, 10.292, 14.983], [3.666, 3.645, 13.83], [6.309, 6.697, 11.662], [8.698, 2.017, 15.943], [9.603, 4.992, 14.085], [7.699, 8.802, 13.925], [8.785, 9.389, 12.304], [0.342, 1.129, 16.716], [1.641, 10.115, 16.214], [2.82, 10.276, 17.881], [2.477, 3.409, 15.432], [3.114, 4.774, 11.499], [5.097, 9.652, 16.188], [7.47, 6.574, 17.751], [9.174, 7.252, 16.694], [5.467, 1.942, 15.502], [7.448, 7.593, 15.517], [4.41, 0.345, 14.059], [2.484, 6.333, 18.221], [10.089, 3.197, 16.826]]}, "notes_on_the_results": {"known_limit": "Where our DFT code holds a lanthanide's 4f shell in the core, it uses pslibrary's PAW files with an added f projector. That projector was set by agreement with VASP, so a repeat in VASP isn't wholly independent. "}, "run_times": ["melt and quench of 2 cells with the learned potential PET-MAD, 64 runs (167 atoms): 2,151 to 5,577 s each on 4 vCPUs (AMD EPYC, Intel Xeon).", "r²SCAN relaxation in our DFT code, 128 runs (167 atoms): 138 to 775 s each on 16 vCPUs (AMD EPYC, Intel Xeon).", "HSE06 single point in our DFT code, 4 runs (167 atoms): 468 to 963 s each on 16 vCPUs (AMD EPYC, Intel Xeon)."]}